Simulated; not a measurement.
{"series": "Co(CH2CHCH2)(CO)3* → Co(CO)3* + CH2CHCH2* on CoSi₂(111)", "what_changes": "the layer that covers the face", "about": "These values are gathered from the members' own records, and the series may have further members that aren't given here. A pair of members is compared in the methods that have both. The methods disagree on it if two put it in opposite orders, each by more than any stated margin, and it's otherwise too close to tell if one is within that margin. Signs are counted likewise. A percentage is null where the mean size is within the margin. Agreement between methods doesn't show that they're right.", "quantities": [{"quantity": "the top above the free molecule, in eV", "methods_and_checks": ["Plane-wave PAW DFT. rev-vdW-DF2 made the structures and vibrations, from starts that learned potentials proposed, and r²SCAN+rVV10, optB88-vdW and RPBE are single points on those structures. optB88-vdW is close kin to rev-vdW-DF2, so their agreement shows little. RPBE has no dispersion, so it binds large fragments too weakly, to the slab and to each other. A star marks what is adsorbed. Energies are electronic, with no zero-point energy unless they say so. PET-MAD ran with D3 dispersion. A covered cell keeps its whole layer, and no barrier to getting through that is counted. Against 15 barriers of small molecules on Ru, Rh, Ir and NiAl, derived from measurements (three are those of functionals that match molecular beams, one of them RPBE), the mean absolute error was 0.41 eV (46% of the mean size) in rev-vdW-DF2, 0.50 (55%) in r²SCAN+rVV10, 0.35 (39%) in optB88-vdW and 0.16 (18%) in RPBE. On average rev-vdW-DF2 put the 7 from the gas 0.56 eV (77%) too low, the 5 splittings on the surface 0.29 eV (31%) too low and the 3 recombinations 0.28 eV (22%) too high. In rev-vdW-DF2, 29 differences between them of over 0.2 eV (0.87 on average) were 58% off, and 86% had the right sign. So rev-vdW-DF2 missed our pass mark (0.2 eV and 25%, with differences under 50% off and 85% right in sign). RPBE met it. Trends between faces are barely tested. No measured case had a halogen, a precursor or a large ligand, or was on Mo or a silicide. That check is of clean faces. Among spectators only two values were checked, water's binding among O on Ru and CO's barrier to burning among O on Rh (with 0.44 of a layer, against the measured 0.5), and the mean absolute error was 0.18 eV (20% of the mean size) in rev-vdW-DF2, 0.33 (37%) in r²SCAN+rVV10, 0.18 (21%) in optB88-vdW and 0.27 (30%) in RPBE. These are too few for a pass."], "members": [{"member": "none", "note": "The reactants are still whole on both sides of this saddle, so it only changes how they're bound.", "rev-vdW-DF2": 0.31, "r²SCAN+rVV10": 0.27, "optB88-vdW": 0.17, "RPBE": 1.37}, {"member": "Co*, 9 in the cell, or 6.1 a nm²", "note": "On the lowest proposed path DFT couldn't converge this step's saddle, so the barrier is only an estimate, which may be too high or too low. Its own record lists doubts.", "rev-vdW-DF2": -2.56, "r²SCAN+rVV10": -2.7, "optB88-vdW": -2.51, "RPBE": -0.9}, {"member": "Si*, 24 in the cell, or 16.1 a nm²", "rev-vdW-DF2": 0.25, "r²SCAN+rVV10": 0.14, "optB88-vdW": 0.12, "RPBE": 1.39}], "agreement": {"margin": 0.05, "all methods but RPBE": {"on_each_member's_sign": {"agree": 3, "disagree": 0}, "on_each_pair's_order": {"agree": 2, "disagree": 0, "too_close_to_tell": 1}}, "all methods": {"on_each_member's_sign": {"agree": 3, "disagree": 0}, "on_each_pair's_order": {"agree": 2, "disagree": 0, "too_close_to_tell": 1}}, "r²SCAN+rVV10 against rev-vdW-DF2": {"on_each_member's_sign": {"agree": 3, "disagree": 0}, "on_each_pair's_order": {"agree": 3, "disagree": 0}, "mean_difference": -0.0967, "mean_absolute_difference_as_percent_of_the_mean_size": 9.3, "mean_absolute_difference_in_changes_between_members_as_percent_of_their_mean_size": 3.5}, "optB88-vdW against rev-vdW-DF2": {"on_each_member's_sign": {"agree": 3, "disagree": 0}, "on_each_pair's_order": {"agree": 2, "disagree": 0, "too_close_to_tell": 1}, "mean_difference": -0.0733, "mean_absolute_difference_as_percent_of_the_mean_size": 10.3, "mean_absolute_difference_in_changes_between_members_as_percent_of_their_mean_size": 6.6}, "RPBE against rev-vdW-DF2": {"on_each_member's_sign": {"agree": 3, "disagree": 0}, "on_each_pair's_order": {"agree": 2, "disagree": 0, "too_close_to_tell": 1}, "mean_difference": 1.29, "mean_absolute_difference_as_percent_of_the_mean_size": 123.7, "mean_absolute_difference_in_changes_between_members_as_percent_of_their_mean_size": 20.9}}}]}